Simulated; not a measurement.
{"film": "amorphous Zn₂SiO₄", "guest": "Ta", "charge": "+3", "method": "Plane-wave PAW DFT in our DFT code, at Γ, in fixed periodic cells with one added atom of the guest. Many starts were proposed by a learned potential, and r²SCAN found every structure here, with a cutoff of 330 eV, coarse grids and a held total spin. Energies are single points at those structures, with a free spin and the program's search for lower electronic states, in r²SCAN, r²SCAN+rVV10 and PBEsol at 570 eV, and in HSE06 and DD-PBE0 at 510 eV. (The cutoffs are smooth, and the program's warnings quote their upper ends, 10% higher.) Another method may prefer another site, spin or path than r²SCAN's. DD-PBE0 is PBE0 with 1/ε∞ of exact exchange, here 0.32. A full shell with a wide gap was tested for a magnetic state only in r²SCAN. There is no spin–orbit coupling, and no thermal or zero-point term. A cell's highest filled and lowest empty Kohn–Sham levels are given where they lie at the guest, shifted for its images, which can put them outside the gap.", "cells": "The film is modelled by 5 periodic cells, with no surface, which were chosen from 8 for a low energy and a wide gap. They were quenched from the melt, with springs to keep hot anions from pairing: 5 by the learned potential NEP89, under 1 GPa, at a median of about 8 K/ps. The learned potential PET-MAD-S 1.6 then annealed each briefly and kept whichever of 320 or more local disturbances lowered it, and r²SCAN+rVV10 relaxed it to zero stress. This record uses 2 of them.", "check_against_measurements": "This film and charge haven't been checked. In the method's main check, which it missed, singly charged ions' barriers in SiO₂ and As₂Se₃ were about a quarter too low. Six looser comparisons were from 56% too low to 31% too high, and four disputed or doubtful measurements were missed by factors of 2 to 9.", "known_errors": "Cells' barriers scatter by a median 21% of their mean. A missed chain leaves a barrier too high, and a missed site too low. Searched twice as hard from another seed, 11 barriers under 2.8 eV moved by a mean of 7% (37% at worst). Higher ones are usually too high: 11 moved by a mean of 12% (39% at worst), mostly downwards. The RPA, at r²SCAN's structures, differed from 113 full shells' barriers by a mean of 4%, and VASP's r²SCAN from 14 barriers by 1%. In cells four times as large, 9 barriers at charge +1 moved by a mean of 1.4%, and 3 other saddles weren't found again. Real films have rarer and deeper traps, and other defects, than a few small cells do.", "film_alone": {"atoms_in_a_cell": {"O": 64, "Si": 16, "Zn": 32}, "density_g_per_cm3": 4.56, "r²SCAN_permittivity_at_Γ_as_a_median_of_three_cells": {"static": 9.92, "optical": 3.15}, "gap_at_Γ_eV": {"r²SCAN": 2.85, "r²SCAN+rVV10": 2.79, "PBEsol": 2.27, "HSE06": 4.15, "DD-PBE0": 5.62}}, "definitions": "A cell's barrier is the highest top on the lowest chain of hops found that takes the guest from its lowest site to a site at least 10 Å away, and counts from the lowest site. The search, in r²SCAN, pulled the guest from the low sites in many directions, ran elastic bands between some of them, converged the saddles that mattered, and relaxed to both sides of each. The other methods were run only at the first site and r²SCAN's one or two highest tops, so they can miss their own highest. It's that atom's own barrier, with no field and no other defect. The charge is the whole cell's, and the barrier has no correction for its images. The film's strain energy is that of its atoms as they stand, with the guest taken away, over the untouched film. Its lasting change compares the last site with the first, each emptied and relaxed. Two of the film's atoms count as bonded up to 0.33 Å over their covalent radii's sum, unless both are Si, Ge, B or P and they share two or more N, O or C neighbours. A bond is listed as broken or made only if their distance also changes by over 0.5 Å, and a metal's contacts with metals, Si or Ge aren't listed.", "this_charge's_mean_energy_over_the_stablest_at_mid-gap_eV": {"r²SCAN": 0.0, "HSE06": 0.0}, "mean_barrier_eV": {"r²SCAN": 5.12, "r²SCAN+rVV10": 5.1, "PBEsol": 4.7, "HSE06": 5.23, "DD-PBE0": 5.36}, "methods_spread_percent_of_r²SCAN's": 13, "methods_agree_on_the_cells'_order": true, "rates": {"about": "log₁₀ of the rate a second of such a move, from each method's mean barrier, with an assumed prefactor of 10¹³ a second, no field, and the film and the charge unchanged. An error of 0.2 eV is 1.5 powers of ten at 400 °C.", "100 °C": {"r²SCAN": -56.2, "r²SCAN+rVV10": -55.9, "PBEsol": -50.5, "HSE06": -57.6, "DD-PBE0": -59.4, "r²SCAN's_slowest_and_fastest_cells": [-61.4, -51.0]}, "400 °C": {"r²SCAN": -25.3, "r²SCAN+rVV10": -25.2, "PBEsol": -22.2, "HSE06": -26.2, "DD-PBE0": -27.1, "r²SCAN's_slowest_and_fastest_cells": [-28.2, -22.5]}}, "by_cell": {"cell 1": {"search": "1259 pulls (57 of them drawing together atoms of the film that had lost a bond) and 47 bands met 915 sites and 88 converged saddles, in 81,467 force calls, of which the last 19,341 gained little or nothing.", "barrier_eV": {"r²SCAN": 5.51, "r²SCAN+rVV10": 5.44, "PBEsol": 5.01, "HSE06": 5.68, "DD-PBE0": 5.89}, "r²SCAN": {"lowest_site": {"film's_bonds_changed": {"broken": {"Zn–O": 20, "Si–O": 1}, "made": {"Zn–O": 15, "Si–O": 1}}, "neighbours_Å": "O 1.84, O 1.90, O 1.90, O 1.94, O 2.06", "guest's_Bader_charge_e": 2.98, "cell's_moment_μB": 0, "film's_strain_energy_eV": 12.54, "atoms_within_3.6_Å_of_the_guest_xyz": "O -0.89 -1.18 -1.10; O -1.16 1.40 0.52; O 1.83 -0.48 0.14; O -0.19 -0.66 1.81; O 0.41 1.20 -1.62; Zn -1.60 0.83 2.40; O 1.55 2.60 0.27; Si 0.79 2.75 -1.15; Zn -2.48 -0.33 -1.92; Zn -0.34 -3.05 -1.01; Zn 1.34 -0.16 2.96; Si 3.23 -0.36 -0.64; Zn -2.20 2.41 -0.82; Zn 0.99 0.14 -3.24; O 1.27 -3.25 0.06; O -2.61 -2.18 1.18"}, "highest_top": {"distance_from_the_lowest_site_Å": 2.6, "film's_bonds_changed_since_then": {"broken": {"Zn–O": 16, "Si–O": 1}, "made": {"Zn–O": 18, "Si–O": 1}}, "neighbours_Å": "O 1.84, O 1.95, O 2.03, O 2.16, O 2.21, O 2.27, O 2.40", "guest's_Bader_charge_e": 2.98, "cell's_moment_μB": 0, "film's_strain_energy_eV": 16.61, "atoms_within_3.6_Å_of_the_guest_xyz": "O 1.43 0.08 -1.16; O 1.10 0.63 1.48; O -1.67 0.89 0.73; O -1.32 -0.59 -1.60; O 0.14 -2.20 0.01; O -0.46 1.77 -1.35; O -0.74 -0.99 2.05; Si -1.81 0.22 2.21; Zn 0.48 0.37 -2.86; Zn -1.52 -2.40 -1.04; Zn 3.03 -0.56 -0.38; Zn 1.10 -0.82 2.89; Zn -1.91 2.65 -0.14; Zn 0.29 2.17 2.70; Zn -0.89 -2.91 1.76; O 0.39 3.39 1.14"}, "hops": [{"top_eV": 4.87, "top_is": "the highest point of a pull or a band, as no saddle converged", "neighbours_at_the_top_Å": "O 1.82, O 1.87, O 1.91, O 2.05, O 2.07", "next_site_eV": 0.31, "neighbours_there_Å": "O 1.87, O 1.89, O 1.89, O 1.92, O 2.09", "guest_moves_Å": 1.1, "film's_largest_move_Å": 2.6, "lesser_sites_passed": 4}, {"top_eV": 5.51, "neighbours_at_the_top_Å": "O 1.84, O 1.95, O 2.03, O 2.16, O 2.21, O 2.27, O 2.40", "next_site_eV": 1.5, "neighbours_there_Å": "O 1.80, O 1.93, O 1.97, O 2.05, O 2.15, O 2.54", "guest_moves_Å": 1.8, "film's_largest_move_Å": 3.2, "lesser_sites_passed": 4}, {"top_eV": 3.87, "neighbours_at_the_top_Å": "O 1.81, O 1.85, O 1.94, O 1.97", "next_site_eV": 0.42, "neighbours_there_Å": "O 1.88, O 1.93, O 1.97, O 2.07, O 2.10, O 2.14", "guest_moves_Å": 2.3, "film's_largest_move_Å": 1.7, "lesser_sites_passed": 1}, {"top_eV": 4.77, "neighbours_at_the_top_Å": "O 1.80, O 1.93, O 1.94, O 1.99, O 2.03", "next_site_eV": 2.83, "neighbours_there_Å": "O 1.90, O 1.97, O 2.00, O 2.06, O 2.10, O 2.14, O 2.37", "guest_moves_Å": 3.3, "film's_largest_move_Å": 3.1, "lesser_sites_passed": 6}, {"top_eV": 4.94, "top_is": "the highest point of a pull or a band, as no saddle converged", "neighbours_at_the_top_Å": "O 1.91, O 1.93, O 1.95, O 2.11, O 2.17, O 2.21", "next_site_eV": 0.97, "neighbours_there_Å": "O 1.86, O 1.92, O 1.93, O 2.12, O 2.16, O 2.16", "guest_moves_Å": 2.8, "film's_largest_move_Å": 3.1, "lesser_sites_passed": 1}, {"top_eV": 5.24, "top_is": "the highest point of a pull or a band, as no saddle converged", "neighbours_at_the_top_Å": "O 1.90, O 1.90, O 1.98, O 1.98, O 2.27, O 2.28", "next_site_eV": 3.38, "neighbours_there_Å": "O 1.85, O 1.94, O 2.02, O 2.05, O 2.12, O 2.16", "guest_moves_Å": 2.2, "film's_largest_move_Å": 2.2}], "film's_bonds_changed_at_the_end": {"broken": {"Zn–O": 19, "Si–O": 1}, "made": {"Zn–O": 20, "Si–O": 1}}, "lasting_change_in_the_film_eV": 1.22}}, "cell 2": {"search": "249 pulls and 5 bands met 246 sites and 24 converged saddles, in 18,332 force calls, of which the last 4,416 gained little or nothing.", "barrier_eV": {"r²SCAN": 4.74, "r²SCAN+rVV10": 4.76, "PBEsol": 4.38, "HSE06": 4.79, "DD-PBE0": 4.83}, "r²SCAN": {"lowest_site": {"film's_bonds_changed": {"broken": {"Zn–O": 38}, "made": {"Zn–O": 31}}, "neighbours_Å": "O 1.93, O 1.96, O 1.97, O 2.00, O 2.01, O 2.08", "guest's_Bader_charge_e": 3.07, "cell's_moment_μB": 0, "film's_strain_energy_eV": 11.99, "atoms_within_3.6_Å_of_the_guest_xyz": "O 0.43 -1.82 -0.50; O 1.16 0.65 -1.44; O -1.30 -0.14 1.47; O -1.60 0.24 -1.17; O 1.51 -0.39 1.27; O 0.41 1.98 0.46; Si 1.24 2.22 -0.96; Zn -0.47 0.86 2.98; Zn 2.55 -1.84 0.15; Zn -3.04 0.75 0.47; Si 0.08 -3.05 -1.52; Si 2.35 0.26 2.52; Si -2.14 -0.02 -2.72; Zn -1.92 -1.95 2.17"}, "highest_top": {"distance_from_the_lowest_site_Å": 1.5, "film's_bonds_changed_since_then": {"broken": {"Zn–O": 24}, "made": {"Zn–O": 27}}, "neighbours_Å": "O 1.85, O 1.90, O 1.96, O 1.99, O 2.05", "guest's_Bader_charge_e": 3.03, "cell's_moment_μB": 0, "film's_strain_energy_eV": 15.12, "atoms_within_3.6_Å_of_the_guest_xyz": "O -1.59 0.39 -0.86; O -0.13 1.52 1.14; O 1.57 -1.05 -0.53; O -0.57 -1.70 0.86; O 1.06 1.46 -0.98; Si 0.76 2.60 0.23; O 0.91 -0.30 2.80; O -0.72 -2.35 -1.66; Si -0.81 -2.99 -0.22; Zn 1.88 -1.73 1.90; Si -2.89 0.01 -1.76; Si 2.96 -1.09 -1.43; Zn -1.31 -1.82 2.69"}, "hops": [{"top_eV": 3.18, "neighbours_at_the_top_Å": "O 1.89, O 1.92, O 1.95, O 2.08, O 2.09, O 2.62, O 2.66", "next_site_eV": 0.13, "neighbours_there_Å": "O 1.94, O 1.94, O 1.99, O 2.01, O 2.02, O 2.03", "guest_moves_Å": 0.1, "film's_largest_move_Å": 1.2, "lesser_sites_passed": 3}, {"top_eV": 4.74, "neighbours_at_the_top_Å": "O 1.85, O 1.90, O 1.96, O 1.99, O 2.05", "next_site_eV": 2.13, "neighbours_there_Å": "O 1.93, O 1.99, O 2.00, O 2.12, O 2.16, O 2.17, O 2.19", "guest_moves_Å": 2.4, "film's_largest_move_Å": 4.2, "lesser_sites_passed": 6}, {"top_eV": 4.06, "neighbours_at_the_top_Å": "O 1.97, O 1.99, O 2.01, O 2.02, O 2.03, O 2.38, O 2.62, O 2.96", "next_site_eV": 1.12, "neighbours_there_Å": "O 1.94, O 1.94, O 1.98, O 1.99, O 2.05, O 2.13", "guest_moves_Å": 1.6, "film's_largest_move_Å": 1.0, "lesser_sites_passed": 2}, {"top_eV": 3.66, "top_is": "the highest point of a pull or a band, as no saddle converged", "neighbours_at_the_top_Å": "O 1.89, O 1.89, O 1.94, O 1.97, O 2.13", "next_site_eV": 1.13, "neighbours_there_Å": "O 1.91, O 1.97, O 1.98, O 2.02, O 2.11, O 2.12", "guest_moves_Å": 5.1, "film's_largest_move_Å": 3.7, "lesser_sites_passed": 6}, {"top_eV": 3.53, "neighbours_at_the_top_Å": "O 1.80, O 1.85, O 1.94, O 1.95, O 2.73, O 2.85", "next_site_eV": 1.32, "neighbours_there_Å": "O 1.83, O 1.83, O 1.97, O 2.01, O 2.07", "guest_moves_Å": 3.1, "film's_largest_move_Å": 1.4, "lesser_sites_passed": 2}, {"top_eV": 4.19, "neighbours_at_the_top_Å": "O 1.77, O 1.81, O 1.93, O 1.94", "next_site_eV": 3.25, "neighbours_there_Å": "O 1.81, O 1.82, O 2.01, O 2.01, O 2.07, O 2.57", "guest_moves_Å": 2.1, "film's_largest_move_Å": 2.0}], "film's_bonds_changed_at_the_end": {"broken": {"Zn–O": 27}, "made": {"Zn–O": 30}}, "lasting_change_in_the_film_eV": -0.05}}}, "doubts": ["Some of these results are doubtful; see the notes after them."], "notes_on_the_results": {"doubts": ["At the highest top in cell 1, in HSE06, an electron lies in the film, away from the guest.", "In cell 1 the guest leaves the film damaged, so a lower way probably exists, which may be a collective one.", "At the lowest site in cell 2, in r²SCAN, r²SCAN+rVV10, PBEsol and HSE06, an electron lies in the film, away from the guest."]}, "run_times": ["further relaxations at one charge, in r²SCAN at the searches' cutoff, in our DFT code, 2 runs (113 atoms): 120 to 132 s each on one H100.", "a stretch of the search for hops, in r²SCAN at the searches' cutoff, in our DFT code, 8 runs (113 atoms): 335 to 4,221 s each on one H100.", "searches for saddles and their ends with a learned potential, and not DFT, 4 runs (113 atoms): 1,000 to 1,183 s each on one shared H100.", "bands that could complete a lower chain, in r²SCAN at the searches' cutoff, in our DFT code, 2 runs (113 atoms): 67 to 69 s each on one H100.", "single points in r²SCAN, with the search for lower states, in our DFT code, 8 runs (112 to 113 atoms): 99 to 1,091 s each on 8 vCPUs (AMD EPYC 9755).", "single points in r²SCAN, then r²SCAN+rVV10, then PBEsol, with the search for lower states, in our DFT code, 4 runs (113 atoms): 168 to 257 s each on 8 vCPUs (AMD EPYC 9755).", "single points in HSE06, then DD-PBE0, with the search for lower states, in our DFT code, 4 runs (113 atoms): 30 to 39 s each on one H100.", "relaxations of the film with the guest taken out, in r²SCAN at the searches' cutoff, in our DFT code, 2 runs (112 atoms): 863 to 1,134 s each on 4 vCPUs (AMD EPYC 9755)."]}